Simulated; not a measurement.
{"formula": "Hf2Fe", "space_group": "Fd-3m", "property": "relaxed structure and formation energy", "method": {"name": "r²SCAN", "program": "dft", "known_error": "On magnetic metals in our tests, it missed measured formation enthalpies by 0.08 eV per atom and volumes by 2% on average. Its competing phases and elements may have used any of our builds. Put on one zero, their energies agreed within 0.13 meV per atom in nine of ten, but about one magnetic run in fifty ended in another state."}, "notes": ["A learned potential took the relaxation's first steps, and DFT finished it. No distortion of lower symmetry was looked for, except any that an order of spins or orbitals brings, so the crystal may be unstable against one.", "The values with spin–orbit coupling rest on a further run, with no atom moved and the spins started along c. All the others leave it out.", "The hull is built from a list of measured and predicted phases of these elements, in the same method. Most of those were relaxed by a learned potential and then loosely by DFT, which in a few left the potential's cell as it was.", "In our tests the cohesive energies of 22 transition metals missed by 0.4 eV per atom on average, and a compound carries its elements' errors in proportion.", "The states at the Fermi level are averaged over about 0.1 eV.", "A label such as Hf1 counts that element's sites, in the structure's order.", "r²SCAN puts the magnetic metals Cr, Fe and Co too low in energy beside many of their compounds, so one that has been made can seem unstable, most of all where that element is among its competing phases. In our tests, the formation energies of CoSb, Co₂P, Zr₂Co, HfCo₂, FeGe, FeSi and Cr₃Si lay about 0.1 to 0.2 eV per atom above measured ones, but those of Pt's alloys with Cr or Fe (CrPt₃, FePt, FePt₃ and Fe₃Pt) lay about as far below.", "r²SCAN can give a metal moments that are too large, or that the real one lacks, and can choose the wrong order."], "caution": "Some of these results are doubtful; see the notes after them.", "values": {"formation_energy_eV_per_atom": -0.047, "energy_above_hull_meV_per_atom": 81, "cohesive_energy_eV_per_atom": 5.84, "band_gap_eV": 0.0, "states_at_fermi_level_per_eV_per_atom": 0.63, "unenhanced_sommerfeld_coefficient_mJ_per_K2_per_mol_of_atoms": 1.49, "density_g_per_cm3": 12.52, "volume_Å3_per_atom": 18.25, "magnetic_order": "antiferromagnetic", "kind_of_order_is_decided_in_this_method": true, "net_moment_μB_per_formula_unit": 0.0, "formation_energy_with_spin_orbit_eV_per_atom": -0.056, "band_gap_with_spin_orbit_eV": 0.0, "states_at_fermi_level_with_spin_orbit_per_eV_per_atom": 0.66, "dimensions_of_bonding": 3, "is_polar": false, "nearest_neighbours_Å": {"Hf–Fe": 2.65}, "neighbours": {"Hf1": "6 Fe at 2.65 Å and 6 Hf at 3.09 Å [icosahedron]", "Hf2": "4 Fe (2 at 2.78 and 2 at 3.08 Å) and 10 Hf (2 at 3.09, 4 at 3.19 and 4 at 3.23 Å)", "Fe": "9 Hf (3 at 2.65, 3 at 2.78 and 3 at 3.08 Å) and 3 Fe at 3.01 Å [icosahedron]"}, "lowest_mixture_of_other_formulas": [{"formula": "HfFe2", "space_group": "Fd-3m", "share_of_atoms": 0.5, "formation_energy_eV_per_atom": -0.256, "structure_is_from": "the Materials Project"}, {"formula": "Hf", "share_of_atoms": 0.5}], "energy_above_that_mixture_meV_per_atom": 81}, "measured": ["Measured at an unlisted temperature: a = 12.065 Å (Soubeyroux et al., Journal of the Less-Common Metals 129, 187, 1987; COD 1525330). The relaxed volume is 0.2% smaller. In the measured cell, the relaxed fractional coordinates put every atom within 0.01 Å of its measured place.", "Measured: volume 18.29 Å³/atom (diffraction).", "Measured: volume 18.11 Å³/atom (diffraction)."], "structure": {"origin_choice": 2, "cell": {"a": 12.056}, "sites": [["Hf", "16c", 0, 0, 0], ["Hf", "48f", 0.4358, 0.125, 0.125], ["Fe", "32e", 0.2132, 0.2132, 0.2132]], "relaxed_in": "r²SCAN", "before_relaxation": {"source": "a measured one from the Crystallography Open Database", "space_group": "Fd-3m", "origin_choice": 2, "cell": {"a": 12.065}, "sites": [["Hf", "16c", 0, 0, 0], ["Hf", "48f", 0.4362, 0.125, 0.125], ["Fe", "32e", 0.2132, 0.2132, 0.2132]]}}, "notes_on_the_results": {"notes": ["The formation energy is relative to hcp Hf and ferromagnetic bcc Fe.", "Another structure of this formula, one built by analogy in space group I4/mcm, lies 44 meV per atom above the crystal.", "The relaxed crystal is itself among the listed phases, one from the Materials Project, and the Materials Project or the COD lists a sample in its space group.", "In its magnetic order, a distortion strains the crystal by up to 0.2% and shifts atoms by up to 0.03 Å, which is averaged out in the structure that is given."]}, "run_times": {"relaxation_and_ground_state": ["r²SCAN single point, 21 runs: from 10 s (24 atoms, 4×4×4 k-mesh, light settings) to 9.2 min (24 atoms, 4×4×4 k-mesh, spin-polarised, light settings) on 4 vCPUs, summing to 61 min.", "r²SCAN single point, 6 runs (spin-polarised): from 27 s (24 atoms, 4×4×4 k-mesh, light settings) to 4.7 min (48 atoms, 108 k-points) on 16 vCPUs, summing to 9.2 min.", "r²SCAN single point (96 atoms, 16 k-points, spin-polarised, light settings): 8 s on one H100 GPU.", "r²SCAN relaxation (24 atoms, 5×5×5 k-mesh, spin-polarised, 6 steps): 5 s on one H100 GPU.", "r²SCAN relaxation (48 atoms, 75 k-points, spin-polarised, 5 steps): 3.9 min on 16 vCPUs (AMD EPYC).", "r²SCAN single point (24 atoms, 4×4×4 k-mesh, spin-polarised, light settings): 65 s on 4 vCPUs (AMD EPYC 9R45).", "r²SCAN single point with band energies (48 atoms, 108 k-points, bands at 72 k-points, spin-polarised): 5.1 min on 16 vCPUs (AMD EPYC).", "r²SCAN single point with density of states (48 atoms, 24 k-points, 192-point k-mesh for the density of states, spin-polarised): 2.5 min on 16 vCPUs (AMD EPYC).", "r²SCAN+SOC single point with density of states (48 atoms, 24 k-points, 192-point k-mesh for the density of states): 2.5 h on 16 vCPUs (AMD EPYC).", "Together these used 49 vCPU-hours and 12 s of an H100."]}}